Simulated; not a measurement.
{"material": "amorphous SiO₂/largely crystalline HfO₂ with an oxide layer of 75% Mg and 25% Li", "family": "dipole layers between amorphous silica and largely crystalline hafnia", "design": {"dopant": "Mg", "codopant": "Li", "share": 25}, "added_cations_1e14_per_cm2": {"Li": 1.81, "Mg": 5.44}, "method": "Learned potentials made this structure. NEP89 quenched the two films, and PET-MAD relaxed them, and then, with every mass set to 25 u, melted the middle of the stack at 5000 K, held it at 3200 K for 4.5 ps, cooled it to 1400 K in 9 ps and then to 100 K, and relaxed it. r²SCAN at 500 eV (PAW, Γ point, dipole correction) then relaxed it for up to 12 steps, towards 0.12 eV/Å. Atoms tagged 0 stayed where the potentials put them, and those tagged 2 moved as one body. The undoped stacks' and crystalline oxides' values were calculated beforehand in the DFT code, with the same PAW files. A threshold shift is the vacuum step of a blank, which is the same stack with a layer of HfO₂, less this stack's.", "check_against_measurements": "This method missed its check: for six elements, differences between mean shifts were 0.32 V off, where 0.25 was allowed and predicting no change gives 0.44. That supports a large change's direction, and not its size. The other quantities are unchecked. No measured shift was compared for Li.", "limits": "There is no silicon channel, gate metal or fixed charge, and the layer was put at the interface by hand. The potentials have no explicit long-range electrostatics. PET-MAD's energies favour large dipoles more than r²SCAN's do, so it probably exaggerates differences between layers. The slab's free faces can set its gap. The melt's height is fixed by an assumed volume for each oxide, which the added thickness mostly repeats.", "note": "This is one small glass. Its step scatters from glass to glass by 0.6 to 1.2 V, depending on the layer, so only the mean of many is a prediction. A state's shares are as the DFT code divides it among the atoms, and another division would give other shares.", "zero_of_the_shifts": "The blank only adds HfO₂ to HfO₂, which should shift nothing, yet its vacuum step lies 0.26 ± 0.05 V from that of the stack with no layer, for an unknown cause. So the zero of these shifts is unsure by about that much, and those from the blank were mostly more negative than the measured ones.", "threshold_shift_of_all_cells_V": {"mean": -0.521, "standard_error": 0.086, "cells": 126, "mean_from_the_stack_with_no_layer": -0.262}, "r2SCAN": {"vacuum_step_hafnia_less_silica_eV": -1.644, "slab_gap_eV": 4.179, "highest_filled_state_shares": {"O": 0.94, "Si": 0.04, "Hf": 0.0, "Li": 0.0, "Mg": 0.02}, "lowest_empty_state_shares": {"O": 0.5, "Si": 0.02, "Hf": 0.44, "Li": 0.01, "Mg": 0.03}, "threshold_shift_V": 0.305, "largest_force_left_eV_per_angstrom": 0.087, "dopants": {"Li": {"effective_coordination_number": 3.25, "oxygen_bond_angstrom": 1.93, "share_of_its_oxygens_on_Si": 0.29, "share_of_its_oxygens_on_Hf": 0.86}, "Mg": {"effective_coordination_number": 4.13, "oxygen_bond_angstrom": 2.02, "share_of_its_oxygens_on_Si": 0.43, "share_of_its_oxygens_on_Hf": 0.65}}, "Si_O_Si_bridges": 41, "oxygens_on_one_Si": 14, "O_O_bonds": 0}, "structure_from_the_learned_potentials": {"cell_angstrom": [10.5, 10.5, 28.0], "elements": "O Si O O O O Si O O O Si O O O Si O O Si O Si O Si O O O Si O Si Si O Si Si O O O O Si O O O O O Si O O O O O Si Si Si Si O O O O O O O O Si O O Si Si Si O O Si O Si O Hf O O O Hf Hf Hf O O O Hf Hf O O O Hf Hf O O Hf O O O O Hf O O Hf Hf Hf O O O O O O Hf O Hf O O O O O Hf O Hf Hf O Hf O Hf O O O O O O Hf O Hf O O O O O Hf Hf O O O O Li O Mg Li O O Mg Mg O O Mg O Mg Mg O", "tags": "101011110110010110111010100010111101110000100001001010100100000101101100222222211122122112121111122112221122211121212121212121212211221212111211111111111111111", "positions_angstrom": [[3.709, 1.013, 13.947], [9.276, 6.598, 8.798], [0.73, 1.942, 10.946], [2.996, 5.014, 5.081], [8.434, 3.097, 10.298], [5.857, 2.388, 14.282], [7.995, 8.596, 13.786], [8.429, 7.791, 12.396], [1.563, 6.036, 6.812], [8.5, 6.328, 10.211], [0.444, 9.28, 13.921], [9.256, 2.443, 7.365], [2.486, 1.594, 8.805], [1.15, 10.119, 10.008], [8.118, 1.306, 7.254], [9.125, 0.485, 10.562], [3.678, 5.798, 11.909], [5.619, 5.34, 8.352], [3.312, 0.479, 11.228], [2.682, 0.271, 9.805], [4.151, 8.892, 14.309], [3.418, 9.474, 7.335], [1.863, 4.402, 13.054], [8.483, 7.932, 8.279], [4.213, 3.291, 12.451], [4.455, 5.193, 5.784], [5.246, 6.572, 5.421], [1.819, 4.564, 6.148], [4.272, 2.507, 13.834], [4.248, 5.209, 7.441], [3.145, 4.839, 15.606], [1.031, 3.36, 10.197], [9.474, 8.874, 14.46], [8.475, 5.013, 12.397], [0.328, 7.123, 8.744], [4.676, 8.066, 11.572], [0.187, 0.407, 11.042], [2.535, 3.862, 10.491], [0.644, 3.569, 8.652], [4.739, 2.2, 7.498], [10.146, 8.079, 6.37], [4.772, 8.794, 6.759], [7.943, 6.4, 11.737], [6.522, 4.073, 7.833], [7.016, 1.912, 6.22], [3.622, 9.763, 8.937], [6.17, 6.789, 7.879], [6.844, 1.438, 11.422], [5.922, 2.996, 6.742], [5.887, 7.631, 6.506], [7.891, 1.543, 10.193], [8.675, 8.676, 6.854], [0.324, 10.214, 12.563], [8.685, 10.321, 6.903], [0.04, 4.364, 11.031], [0.257, 4.085, 6.045], [2.465, 3.141, 6.669], [6.329, 6.264, 12.042], [2.119, 8.528, 7.188], [7.323, 1.287, 8.669], [10.026, 3.853, 7.498], [3.101, 0.407, 6.602], [5.366, 3.873, 5.482], [4.939, 6.541, 11.186], [0.922, 7.451, 7.251], [9.164, 3.765, 11.607], [3.735, 6.074, 14.712], [9.201, 5.213, 7.899], [3.018, 4.296, 11.969], [5.222, 5.606, 9.882], [3.167, 1.871, 7.35], [7.318, 8.254, 6.016], [9.74, 2.413, 21.39], [8.386, 9.417, 22.85], [3.135, 5.913, 22.86], [8.385, 5.913, 22.852], [9.753, 5.912, 21.383], [7.084, 4.16, 22.489], [9.753, 9.414, 21.381], [4.225, 2.401, 19.249], [4.14, 9.565, 19.172], [7.231, 2.339, 18.292], [1.838, 7.663, 22.49], [7.09, 7.664, 22.481], [1.774, 5.675, 18.76], [8.327, 0.677, 20.9], [5.936, 2.415, 22.918], [8.265, 4.177, 18.711], [8.193, 7.68, 18.769], [3.077, 4.156, 20.909], [6.894, 7.751, 14.539], [1.831, 0.665, 22.497], [7.069, 5.852, 19.013], [6.019, 0.5, 16.537], [3.961, 4.751, 17.023], [1.253, 9.995, 15.171], [5.427, 9.36, 17.575], [0.683, 2.413, 22.919], [5.606, 4.161, 21.105], [0.156, 2.123, 17.427], [3.119, 4.17, 18.847], [4.501, 5.914, 21.387], [0.357, 4.161, 21.107], [5.945, 5.918, 22.91], [9.481, 7.551, 17.243], [7.418, 10.122, 13.538], [3.089, 7.665, 20.906], [5.605, 0.667, 21.105], [4.489, 2.415, 21.396], [9.557, 5.925, 19.225], [2.995, 0.777, 18.721], [9.774, 4.166, 17.327], [5.946, 9.412, 22.911], [8.223, 2.194, 15.196], [5.616, 7.665, 21.093], [3.436, 10.356, 16.743], [7.084, 0.666, 22.489], [1.996, 2.71, 18.114], [4.5, 9.415, 21.389], [7.526, 1.545, 13.307], [3.127, 2.416, 22.878], [0.32, 6.036, 17.466], [8.328, 4.154, 20.901], [6.704, 2.421, 16.317], [0.694, 5.917, 22.914], [9.468, 9.344, 19.275], [3.134, 9.416, 22.861], [1.172, 0.367, 18.222], [0.357, 0.668, 21.106], [3.076, 0.677, 20.911], [2.779, 8.589, 15.757], [4.183, 7.707, 17.101], [1.832, 4.16, 22.496], [8.377, 2.415, 22.869], [6.921, 9.579, 18.914], [0.368, 7.664, 21.097], [4.391, 5.887, 19.243], [8.34, 7.666, 20.896], [8.225, 0.612, 18.847], [5.632, 6.003, 17.607], [9.523, 2.41, 19.292], [0.693, 9.411, 22.913], [6.734, 4.411, 16.91], [6.66, 7.713, 17.346], [9.988, 2.864, 14.482], [1.433, 7.968, 13.893], [5.183, 7.269, 13.816], [5.042, 10.49, 14.903], [0.743, 2.22, 15.611], [9.32, 0.553, 17.23], [0.034, 9.362, 17.498], [2.915, 7.423, 18.826], [1.53, 7.918, 17.303], [1.584, 5.314, 15.817], [3.956, 9.702, 12.428], [3.486, 3.308, 15.052], [1.828, 6.129, 13.769], [2.282, 1.171, 15.292], [9.171, 2.594, 12.749]]}, "structure_after_r2SCAN": {"cell_angstrom": [10.5, 10.5, 28.0], "elements": "O Si O O O O Si O O O Si O O O Si O O Si O Si O Si O O O Si O Si Si O Si Si O O O O Si O O O O O Si O O O O O Si Si Si Si O O O O O O O O Si O O Si Si Si O O Si O Si O Hf O O O Hf Hf Hf O O O Hf Hf O O O Hf Hf O O Hf O O O O Hf O O Hf Hf Hf O O O O O O Hf O Hf O O O O O Hf O Hf Hf O Hf O Hf O O O O O O Hf O Hf O O O O O Hf Hf O O O O Li O Mg Li O O Mg Mg O O Mg O Mg Mg O", "tags": "101011110110010110111010100010111101110000100001001010100100000101101100222222211122122112121111122112221122211121212121212121212211221212111211111111111111111", "positions_angstrom": [[3.931, 1.167, 13.799], [9.276, 6.598, 8.798], [0.816, 1.96, 10.926], [2.996, 5.014, 5.081], [8.469, 3.103, 10.263], [6.12, 2.474, 14.143], [8.329, 8.542, 13.752], [8.593, 7.764, 12.31], [1.563, 6.036, 6.812], [8.489, 6.289, 10.181], [0.736, 9.308, 13.836], [9.256, 2.443, 7.365], [2.486, 1.594, 8.805], [1.184, 10.114, 9.986], [8.118, 1.306, 7.254], [9.2, 0.51, 10.513], [3.677, 5.886, 11.778], [5.619, 5.34, 8.352], [3.346, 0.516, 11.206], [2.7, 0.278, 9.797], [4.541, 9.064, 14.219], [3.418, 9.474, 7.335], [2.044, 4.456, 13.003], [8.483, 7.932, 8.279], [4.427, 3.409, 12.292], [4.455, 5.193, 5.784], [5.246, 6.572, 5.421], [1.819, 4.564, 6.148], [4.543, 2.643, 13.693], [4.248, 5.209, 7.441], [3.501, 5.016, 15.454], [1.088, 3.373, 10.174], [9.843, 8.685, 14.358], [8.501, 4.984, 12.366], [0.328, 7.123, 8.744], [4.79, 8.135, 11.502], [0.252, 0.436, 11.016], [2.607, 3.867, 10.408], [0.644, 3.569, 8.652], [4.739, 2.2, 7.498], [10.146, 8.079, 6.37], [4.772, 8.794, 6.759], [8.007, 6.388, 11.72], [6.522, 4.073, 7.833], [7.016, 1.912, 6.22], [3.622, 9.763, 8.937], [6.17, 6.789, 7.879], [6.954, 1.406, 11.465], [5.922, 2.996, 6.742], [5.887, 7.631, 6.506], [7.934, 1.541, 10.184], [8.675, 8.676, 6.854], [0.437, 10.285, 12.543], [8.685, 10.321, 6.903], [0.107, 4.391, 11.009], [0.257, 4.085, 6.045], [2.465, 3.141, 6.669], [6.387, 6.324, 12.055], [2.119, 8.528, 7.188], [7.323, 1.287, 8.669], [10.026, 3.853, 7.498], [3.101, 0.407, 6.602], [5.366, 3.873, 5.482], [5.014, 6.602, 11.151], [0.922, 7.451, 7.251], [9.225, 3.776, 11.547], [4.069, 6.233, 14.522], [9.201, 5.213, 7.899], [3.138, 4.313, 11.86], [5.297, 5.609, 9.894], [3.167, 1.871, 7.35], [7.318, 8.254, 6.016], [10.175, 2.583, 21.213], [8.82, 9.586, 22.674], [3.57, 6.082, 22.684], [8.82, 6.082, 22.675], [10.188, 6.081, 21.207], [7.519, 4.33, 22.313], [10.188, 9.584, 21.205], [4.656, 2.578, 19.073], [4.563, 9.738, 18.99], [7.642, 2.506, 18.124], [2.273, 7.832, 22.314], [7.525, 7.833, 22.305], [2.193, 5.816, 18.624], [8.762, 0.846, 20.724], [6.37, 2.585, 22.742], [8.67, 4.348, 18.536], [8.626, 7.856, 18.602], [3.512, 4.325, 20.733], [7.24, 7.701, 14.528], [2.266, 0.834, 22.321], [7.496, 6.022, 18.851], [6.32, 0.698, 16.428], [4.387, 4.936, 16.836], [1.482, 10.043, 15.118], [5.846, 9.512, 17.419], [1.118, 2.583, 22.743], [6.041, 4.33, 20.929], [0.571, 2.317, 17.276], [3.552, 4.341, 18.662], [4.936, 6.083, 21.211], [0.792, 4.33, 20.93], [6.38, 6.088, 22.733], [9.903, 7.717, 17.088], [7.828, 10.09, 13.545], [3.524, 7.835, 20.729], [6.04, 0.837, 20.929], [4.924, 2.584, 21.22], [9.98, 6.093, 19.065], [3.424, 0.96, 18.537], [10.182, 4.336, 17.167], [6.381, 9.581, 22.735], [8.488, 2.306, 15.116], [6.051, 7.834, 20.917], [3.776, 10.493, 16.53], [7.519, 0.836, 22.312], [2.459, 2.88, 17.868], [4.935, 9.584, 21.213], [7.787, 1.512, 13.304], [3.562, 2.586, 22.702], [0.738, 6.2, 17.331], [8.763, 4.324, 20.725], [6.981, 2.625, 16.203], [1.129, 6.086, 22.738], [9.904, 9.522, 19.103], [3.569, 9.586, 22.685], [1.596, 0.563, 18.088], [0.792, 0.837, 20.93], [3.511, 0.846, 20.734], [3.146, 8.693, 15.628], [4.596, 7.852, 16.924], [2.267, 4.33, 22.32], [8.812, 2.585, 22.693], [7.345, 9.77, 18.735], [0.803, 7.833, 20.92], [4.822, 6.047, 19.07], [8.775, 7.835, 20.72], [8.656, 0.784, 18.671], [6.065, 6.185, 17.438], [9.942, 2.582, 19.115], [1.128, 9.58, 22.736], [7.145, 4.596, 16.762], [7.082, 7.889, 17.219], [10.286, 3.035, 14.322], [1.872, 8.131, 13.705], [5.53, 7.418, 13.75], [5.118, 10.735, 14.952], [1.055, 2.372, 15.431], [9.755, 0.724, 17.061], [0.467, 9.552, 17.322], [3.335, 7.564, 18.675], [1.95, 8.08, 17.212], [1.971, 5.488, 15.742], [4.188, 9.819, 12.362], [3.832, 3.492, 14.907], [2.317, 6.311, 13.389], [2.508, 1.233, 15.126], [9.343, 2.596, 12.664]]}, "run_times": ["melt and quench of 2 cells with the learned potential PET-MAD, 64 runs (159 atoms): 2,486 to 4,878 s each on 4 vCPUs (AMD EPYC, Intel Xeon).", "r²SCAN relaxation, 127 runs (159 atoms): 87 to 1,360 s each on 16 vCPUs (AMD EPYC, Intel Xeon).", "HSE06 single point, 4 runs (159 atoms): 569 to 758 s each on 16 vCPUs (Intel Xeon)."]}